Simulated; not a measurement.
{"material": "amorphous Ta₀.₉Si₀.₁O₂.₄₅ on Ge", "family": "amorphous insulators on silicon, germanium and other cubic channels", "design": {"channel": "Ge", "host": "Ta", "guest": "Si", "share": 0.1, "nitrogen": 0}, "what": "one periodic stack of amorphous Ta₀.₉Si₀.₁O₂.₄₅ and Ge(001), with two interfaces", "formula": "Ta32Ge88O104Si4", "method": "A stack is periodic, with two abrupt interfaces on Ge(001), and has no native oxide, interlayer, hydrogen or fixed charge. The insulator has just enough extra anions to take the electrons of the faces' cut bonds. The insulator was melted and quenched between the faces by the learned potential PET-MAD, with every mass set to 25 u, under restraints that keep the channel whole, its back bonds free of anions, the anions apart and the film unpolarised. Then r²SCAN relaxed it for up to about eight steps at one k-point, with the channel's inner planes held, and lined up the two sides by the potentials at their atoms. The insulator's edges are medians over 6 cells of the glass alone, which PET-MAD quenched and r²SCAN relaxed. They are from PBE0 with 1/ε∞ of exact exchange, in one snapshot of PET-MAD's zero-point and 300 K vibrations. The channel's edges are HSE06's at r²SCAN's lattice, with the valence edge raised as spin–orbit coupling raises r²SCAN's. The code is our DFT code, but for the channel's lattice and spin–orbit shift and the glass's ε∞, which are VASP's.", "check_against_measurements": {"summary": "This method failed its check, against internal photoemission from one group on 12 channels and photoemission from seven groups on silicon. Between channels, a change in the insulator's conduction edge over the channel's valence edge was 0.68 eV off (root mean square), where 0.5 was allowed and predicting no change gives 0.70. A change of insulator was 0.69 eV off for electrons, against 0.64, and 0.87 for holes, against 0.92. Without silica, both were about twice as far off as predicting no change. Against internal photoemission, the conduction edges of insulators other than silica lay 0.5 eV too low on silicon, on average, and 0.5 eV too high on germanium. Barriers for holes were 0.7 eV too high on average, and Al₂O₃'s and HfO₂'s on silicon 0.9 to 2.3 eV too high. Nine of the alloy channels weren't compared, SiGe among them. The channel's gap, which the barrier for electrons subtracts, is unchecked, as are the density, the permittivity and the bonds.", "properties": {}}, "caveats": ["The potential feels no long-range field, and it sets where the ions near the interface end up, and so the interface's dipole. Melting eight pairs again in r²SCAN moved their mean barriers by up to 0.7 eV, and the standard errors leave that out.", "A stack has a gap if r²SCAN gives it over 0.3 eV at its one k-point. The others are averaged in, and the mean is unsound if they are the majority.", "By our own rule, a cell is partly crystallised if its cations' strongest Bragg peak is over half a perfect crystal's. Glassy ones have 0.15 to 0.4 of it, and some lie between.", "The hybrid's gaps of these glasses can miss those of real films by about 2 eV either way. Silica's is 9.9 eV against a measured 8.9 (Afanas'ev and Stesmans, 2000)."], "this_stack": {"electron_barrier_ev": 1.579, "hole_barrier_ev": 3.592, "r2scan_gap_at_one_k_point_ev": 0.912}, "mean_of_all_stacks": {"electron_barrier_ev": 1.651, "hole_barrier_ev": 3.52, "percent_with_a_gap": 100.0}, "partly_crystallised": false, "strongest_bragg_peak_of_the_cations": 0.231, "mean_atom_of_the_channel_faces": {"bonds_to_insulator_anions": 2.062, "bonds_to_insulator_cations": 0.0, "bonds_along_the_face": 0.0, "share_with_under_four_bonds": 0.0}, "largest_force_left_ev_angstrom": 0.165, "quench_ps": 14.1, "structure_from_learned_potential": {"lattice_angstrom": [[11.361, 0.0, 0.0], [0.0, 11.361, 0.0], [0.0, 0.0, 32.292]], "sites_fractional": [["Ge", 0.0294, 0.0332, 0.4383], ["Ge", 0.2413, 0.2327, 0.4316], ["Ge", 0.0666, 0.5359, 0.4525], ["Ge", 0.2537, 0.7516, 0.4295], ["Ge", 0.4504, 0.9624, 0.4374], ["Ge", 0.7832, 0.2491, 0.4495], ["Ge", 0.5139, 0.5253, 0.4388], ["Ge", 0.7376, 0.722, 0.4406], ["Ge", 0.1261, 0.3849, 0.3966], ["Ge", 0.3727, 0.1148, 0.3906], ["Ge", 0.1178, 0.8782, 0.3937], ["Ge", 0.3819, 0.6248, 0.39], ["Ge", 0.6355, 0.3698, 0.4042], ["Ge", 0.8823, 0.134, 0.3953], ["Ge", 0.6258, 0.8736, 0.4], ["Ge", 0.893, 0.6145, 0.4011], ["Ge", 0.0033, 0.2583, 0.3517], ["Ge", 0.2448, 0.996, 0.3491], ["Ge", 0.9932, 0.748, 0.3526], ["Ge", 0.2511, 0.4999, 0.3508], ["Ge", 0.5067, 0.2515, 0.3549], ["Ge", 0.7503, 0.0021, 0.3548], ["Ge", 0.507, 0.756, 0.351], ["Ge", 0.7536, 0.4987, 0.3558], ["Ge", 0.125, 0.125, 0.3078], ["Ge", 0.375, 0.375, 0.3078], ["Ge", 0.125, 0.625, 0.3078], ["Ge", 0.375, 0.875, 0.3078], ["Ge", 0.625, 0.125, 0.3078], ["Ge", 0.875, 0.375, 0.3078], ["Ge", 0.625, 0.625, 0.3078], ["Ge", 0.875, 0.875, 0.3078], ["Ge", 0.0, 0.0, 0.2639], ["Ge", 0.25, 0.25, 0.2639], ["Ge", 0.0, 0.5, 0.2639], ["Ge", 0.25, 0.75, 0.2639], ["Ge", 0.5, 0.0, 0.2639], ["Ge", 0.75, 0.25, 0.2639], ["Ge", 0.5, 0.5, 0.2639], ["Ge", 0.75, 0.75, 0.2639], ["Ge", 0.125, 0.375, 0.2199], ["Ge", 0.375, 0.125, 0.2199], ["Ge", 0.125, 0.875, 0.2199], ["Ge", 0.375, 0.625, 0.2199], ["Ge", 0.625, 0.375, 0.2199], ["Ge", 0.875, 0.125, 0.2199], ["Ge", 0.625, 0.875, 0.2199], ["Ge", 0.875, 0.625, 0.2199], ["Ge", 0.0, 0.25, 0.1759], ["Ge", 0.25, 0.0, 0.1759], ["Ge", 0.0, 0.75, 0.1759], ["Ge", 0.25, 0.5, 0.1759], ["Ge", 0.5, 0.25, 0.1759], ["Ge", 0.75, 0.0, 0.1759], ["Ge", 0.5, 0.75, 0.1759], ["Ge", 0.75, 0.5, 0.1759], ["Ge", 0.125, 0.125, 0.1319], ["Ge", 0.375, 0.375, 0.1319], ["Ge", 0.125, 0.625, 0.1319], ["Ge", 0.375, 0.875, 0.1319], ["Ge", 0.625, 0.125, 0.1319], ["Ge", 0.875, 0.375, 0.1319], ["Ge", 0.625, 0.625, 0.1319], ["Ge", 0.875, 0.875, 0.1319], ["Ge", 0.0064, 0.9998, 0.0859], ["Ge", 0.2481, 0.2459, 0.085], ["Ge", 0.0036, 0.5023, 0.0886], ["Ge", 0.2454, 0.7537, 0.0858], ["Ge", 0.5024, 0.999, 0.0852], ["Ge", 0.7506, 0.2447, 0.0889], ["Ge", 0.5005, 0.5008, 0.0892], ["Ge", 0.7434, 0.7559, 0.0884], ["Ge", 0.1213, 0.3797, 0.0424], ["Ge", 0.3703, 0.1123, 0.0398], ["Ge", 0.1101, 0.8625, 0.0384], ["Ge", 0.3776, 0.6239, 0.0451], ["Ge", 0.6199, 0.3669, 0.0488], ["Ge", 0.8785, 0.129, 0.0437], ["Ge", 0.6293, 0.8763, 0.0385], ["Ge", 0.8711, 0.6282, 0.05], ["Ge", 0.9637, 0.2881, 0.0008], ["Ge", 0.2709, 0.9573, 0.9951], ["Ge", 0.9459, 0.7479, 0.9926], ["Ge", 0.2725, 0.4832, 0.0018], ["Ge", 0.48, 0.2672, 0.0031], ["Ge", 0.7819, 0.9891, 0.9963], ["Ge", 0.4885, 0.7512, 0.9967], ["Ge", 0.7561, 0.4876, 0.0117], ["O", 0.7737, 0.7719, 0.4908], ["O", 0.3333, 0.6596, 0.8474], ["Ta", 0.1291, 0.3217, 0.7547], ["Ta", 0.1353, 0.0164, 0.7953], ["Ta", 0.2964, 0.2913, 0.6582], ["O", 0.7557, 0.3556, 0.813], ["O", 0.3401, 0.6868, 0.7348], ["O", 0.3482, 0.1012, 0.7425], ["O", 0.0741, 0.6981, 0.835], ["O", 0.6137, 0.6344, 0.4559], ["O", 0.3487, 0.8849, 0.882], ["O", 0.8435, 0.4166, 0.5633], ["O", 0.3128, 0.8945, 0.7079], ["O", 0.3265, 0.2965, 0.4706], ["O", 0.0511, 0.2506, 0.5403], ["O", 0.2732, 0.097, 0.8226], ["O", 0.3462, 0.8662, 0.6098], ["O", 0.6982, 0.8328, 0.9156], ["O", 0.528, 0.9935, 0.9283], ["O", 0.8878, 0.5706, 0.7275], ["O", 0.1807, 0.7308, 0.9081], ["O", 0.3667, 0.3661, 0.9887], ["O", 0.2124, 0.4514, 0.857], ["O", 0.4279, 0.5091, 0.485], ["O", 0.1097, 0.9871, 0.7337], ["Ta", 0.1863, 0.8828, 0.607], ["Si", 0.5401, 0.9282, 0.803], ["O", 0.6911, 0.6011, 0.5435], ["O", 0.702, 0.6933, 0.7031], ["O", 0.359, 0.4015, 0.6954], ["Ta", 0.5093, 0.2696, 0.5769], ["O", 0.1425, 0.1315, 0.4561], ["O", 0.8785, 0.8132, 0.6622], ["O", 0.6583, 0.9438, 0.5303], ["O", 0.6618, 0.9289, 0.7772], ["O", 0.4521, 0.8542, 0.7739], ["O", 0.2368, 0.0134, 0.9451], ["O", 0.8956, 0.8915, 0.9742], ["Ta", 0.0416, 0.4424, 0.8574], ["O", 0.3656, 0.3197, 0.5528], ["O", 0.6213, 0.3804, 0.5973], ["Ta", 0.7226, 0.5089, 0.5886], ["Si", 0.1344, 0.6199, 0.9358], ["O", 0.9473, 0.0732, 0.9007], ["Ta", 0.399, 0.1945, 0.7946], ["O", 0.663, 0.5871, 0.9837], ["O", 0.4994, 0.0625, 0.8107], ["O", 0.2859, 0.1086, 0.6492], ["Ta", 0.7218, 0.5545, 0.7366], ["O", 0.2888, 0.3047, 0.7711], ["Ta", 0.0478, 0.5476, 0.7093], ["O", 0.1408, 0.7334, 0.5943], ["O", 0.1526, 0.1673, 0.8901], ["Ta", 0.8237, 0.9576, 0.9019], ["O", 0.5163, 0.7567, 0.5575], ["Ta", 0.2134, 0.7759, 0.8538], ["O", 0.5444, 0.2491, 0.9538], ["Ta", 0.6805, 0.78, 0.5402], ["O", 0.4197, 0.4303, 0.9041], ["O", 0.4193, 0.31, 0.838], ["O", 0.4407, 0.2663, 0.632], ["Ta", 0.247, 0.0501, 0.7016], ["O", 0.3492, 0.8535, 0.4565], ["O", 0.1884, 0.5044, 0.7387], ["O", 0.1866, 0.2263, 0.7022], ["Ta", 0.497, 0.287, 0.8992], ["O", 0.979, 0.3048, 0.8798], ["O", 0.9007, 0.5307, 0.8436], ["O", 0.3986, 0.1468, 0.8924], ["O", 0.3771, 0.8504, 0.9778], ["O", 0.5356, 0.1071, 0.5733], ["Si", 0.332, 0.8219, 0.7508], ["O", 0.2305, 0.8528, 0.787], ["Ta", 0.9001, 0.7093, 0.8445], ["Ta", 0.7092, 0.6571, 0.9306], ["O", 0.1119, 0.928, 0.6578], ["O", 0.7135, 0.1272, 0.4743], ["O", 0.0937, 0.1735, 0.7783], ["Ta", 0.727, 0.7328, 0.6472], ["O", 0.1372, 0.9903, 0.5663], ["O", 0.1653, 0.6566, 0.4616], ["Ta", 0.3088, 0.4229, 0.511], ["O", 0.858, 0.6764, 0.9508], ["O", 0.9756, 0.0069, 0.4891], ["O", 0.145, 0.432, 0.4936], ["O", 0.0903, 0.569, 0.655], ["Ta", 0.8194, 0.9679, 0.7881], ["O", 0.9535, 0.5339, 0.4906], ["Ta", 0.513, 0.8602, 0.9036], ["O", 0.2447, 0.5427, 0.9522], ["O", 0.2202, 0.3935, 0.6232], ["O", 0.7728, 0.9934, 0.8491], ["O", 0.7447, 0.6646, 0.8665], ["O", 0.3422, 0.63, 0.6258], ["O", 0.5975, 0.6179, 0.62], ["O", 0.761, 0.7943, 0.5888], ["O", 0.3873, 0.4959, 0.7902], ["O", 0.9807, 0.9938, 0.8087], ["Ta", 0.5983, 0.0941, 0.5157], ["O", 0.5459, 0.2532, 0.7664], ["Si", 0.022, 0.1911, 0.9077], ["O", 0.8828, 0.3075, 0.4857], ["O", 0.9215, 0.8236, 0.8856], ["O", 0.0495, 0.5402, 0.9073], ["Ta", 0.3836, 0.5265, 0.7351], ["O", 0.8919, 0.0741, 0.5689], ["O", 0.6356, 0.3241, 0.8742], ["O", 0.5295, 0.717, 0.9416], ["Ta", 0.0175, 0.087, 0.5391], ["O", 0.0271, 0.2298, 0.9556], ["O", 0.854, 0.795, 0.8001], ["Ta", 0.9749, 0.4021, 0.5278], ["O", 0.8085, 0.586, 0.6315], ["O", 0.06, 0.4951, 0.5703], ["O", 0.0768, 0.676, 0.9768], ["Ta", 0.2696, 0.0479, 0.889], ["Ta", 0.1847, 0.5564, 0.6017], ["O", 0.5477, 0.53, 0.847], ["O", 0.7184, 0.4993, 0.9105], ["O", 0.4711, 0.0449, 0.4841], ["Ta", 0.3738, 0.4928, 0.8493], ["Ta", 0.7022, 0.4862, 0.8511], ["O", 0.0176, 0.3826, 0.714], ["O", 0.5859, 0.2649, 0.5228], ["O", 0.8827, 0.9333, 0.734], ["O", 0.154, 0.9404, 0.8545], ["O", 0.5764, 0.8197, 0.6462], ["O", 0.0544, 0.3987, 0.8005], ["O", 0.7148, 0.5725, 0.7919], ["O", 0.7356, 0.383, 0.7265], ["O", 0.2799, 0.5398, 0.5532], ["Ta", 0.4674, 0.7325, 0.6127], ["O", 0.5596, 0.8624, 0.8468], ["O", 0.5449, 0.5355, 0.7265], ["O", 0.754, 0.0484, 0.9469], ["Ta", 0.9946, 0.8647, 0.6991], ["Ta", 0.7072, 0.273, 0.7682], ["O", 0.7923, 0.1323, 0.7694], ["O", 0.0574, 0.7297, 0.7197], ["O", 0.8573, 0.3934, 0.9838]]}, "structure_after_r2scan": {"lattice_angstrom": [[11.361, 0.0, 0.0], [0.0, 11.361, 0.0], [0.0, 0.0, 32.292]], "sites_fractional": [["Ge", 0.0316, 0.03, 0.4375], ["Ge", 0.243, 0.2269, 0.4327], ["Ge", 0.0435, 0.5486, 0.4413], ["Ge", 0.2544, 0.7468, 0.4283], ["Ge", 0.4477, 0.9584, 0.437], ["Ge", 0.7835, 0.2424, 0.4477], ["Ge", 0.5138, 0.5246, 0.4387], ["Ge", 0.7325, 0.7232, 0.4388], ["Ge", 0.1295, 0.3835, 0.3991], ["Ge", 0.3721, 0.1121, 0.3905], ["Ge", 0.1207, 0.877, 0.3937], ["Ge", 0.3839, 0.6214, 0.3895], ["Ge", 0.6343, 0.3677, 0.4058], ["Ge", 0.8855, 0.1312, 0.3946], ["Ge", 0.6239, 0.8753, 0.4], ["Ge", 0.8818, 0.624, 0.3969], ["Ge", 0.0058, 0.2592, 0.3517], ["Ge", 0.2445, 0.9954, 0.3483], ["Ge", 0.9956, 0.7514, 0.3509], ["Ge", 0.2503, 0.4978, 0.3506], ["Ge", 0.5065, 0.2503, 0.3546], ["Ge", 0.7505, 0.0021, 0.3539], ["Ge", 0.5067, 0.7559, 0.3505], ["Ge", 0.7502, 0.494, 0.3549], ["Ge", 0.125, 0.125, 0.3078], ["Ge", 0.375, 0.375, 0.3078], ["Ge", 0.125, 0.625, 0.3078], ["Ge", 0.375, 0.875, 0.3078], ["Ge", 0.625, 0.125, 0.3078], ["Ge", 0.875, 0.375, 0.3078], ["Ge", 0.625, 0.625, 0.3078], ["Ge", 0.875, 0.875, 0.3078], ["Ge", 0.0, 0.0, 0.2639], ["Ge", 0.25, 0.25, 0.2639], ["Ge", 0.0, 0.5, 0.2639], ["Ge", 0.25, 0.75, 0.2639], ["Ge", 0.5, 0.0, 0.2639], ["Ge", 0.75, 0.25, 0.2639], ["Ge", 0.5, 0.5, 0.2639], ["Ge", 0.75, 0.75, 0.2639], ["Ge", 0.125, 0.375, 0.2199], ["Ge", 0.375, 0.125, 0.2199], ["Ge", 0.125, 0.875, 0.2199], ["Ge", 0.375, 0.625, 0.2199], ["Ge", 0.625, 0.375, 0.2199], ["Ge", 0.875, 0.125, 0.2199], ["Ge", 0.625, 0.875, 0.2199], ["Ge", 0.875, 0.625, 0.2199], ["Ge", 0.0, 0.25, 0.1759], ["Ge", 0.25, 0.0, 0.1759], ["Ge", 0.0, 0.75, 0.1759], ["Ge", 0.25, 0.5, 0.1759], ["Ge", 0.5, 0.25, 0.1759], ["Ge", 0.75, 0.0, 0.1759], ["Ge", 0.5, 0.75, 0.1759], ["Ge", 0.75, 0.5, 0.1759], ["Ge", 0.125, 0.125, 0.1319], ["Ge", 0.375, 0.375, 0.1319], ["Ge", 0.125, 0.625, 0.1319], ["Ge", 0.375, 0.875, 0.1319], ["Ge", 0.625, 0.125, 0.1319], ["Ge", 0.875, 0.375, 0.1319], ["Ge", 0.625, 0.625, 0.1319], ["Ge", 0.875, 0.875, 0.1319], ["Ge", 0.0052, 0.0001, 0.0866], ["Ge", 0.2491, 0.2451, 0.0858], ["Ge", 0.0029, 0.5022, 0.0895], ["Ge", 0.2459, 0.7518, 0.0859], ["Ge", 0.5033, 0.9982, 0.0856], ["Ge", 0.7496, 0.2444, 0.0896], ["Ge", 0.499, 0.5011, 0.0895], ["Ge", 0.7447, 0.7538, 0.0887], ["Ge", 0.1197, 0.3771, 0.044], ["Ge", 0.3715, 0.1121, 0.0402], ["Ge", 0.1094, 0.8632, 0.0394], ["Ge", 0.3741, 0.6195, 0.0438], ["Ge", 0.6187, 0.3666, 0.0495], ["Ge", 0.8753, 0.1269, 0.0442], ["Ge", 0.6291, 0.8729, 0.0386], ["Ge", 0.8705, 0.6255, 0.0498], ["Ge", 0.963, 0.2858, 0.0032], ["Ge", 0.2693, 0.9573, 0.9978], ["Ge", 0.9529, 0.7502, 0.9957], ["Ge", 0.2667, 0.4772, 0.0016], ["Ge", 0.4789, 0.2681, 0.0045], ["Ge", 0.7796, 0.9861, 0.9974], ["Ge", 0.4861, 0.7506, 0.9983], ["Ge", 0.756, 0.4832, 0.0122], ["O", 0.7828, 0.7595, 0.489], ["O", 0.3426, 0.6574, 0.8471], ["Ta", 0.1345, 0.3105, 0.7531], ["Ta", 0.1517, 0.0111, 0.7943], ["Ta", 0.3033, 0.2764, 0.6567], ["O", 0.7573, 0.3486, 0.8141], ["O", 0.3396, 0.6755, 0.7356], ["O", 0.3133, 0.0737, 0.7526], ["O", 0.0838, 0.6981, 0.8351], ["O", 0.6096, 0.6376, 0.4565], ["O", 0.3534, 0.8827, 0.884], ["O", 0.8552, 0.4083, 0.5608], ["O", 0.3241, 0.8855, 0.7084], ["O", 0.3405, 0.2807, 0.4702], ["O", 0.0332, 0.2246, 0.5423], ["O", 0.2716, 0.1018, 0.8279], ["O", 0.3498, 0.8511, 0.6069], ["O", 0.7012, 0.827, 0.9157], ["O", 0.5306, 0.9885, 0.9312], ["O", 0.8867, 0.5527, 0.726], ["O", 0.1906, 0.7231, 0.9088], ["O", 0.3616, 0.3604, 0.9889], ["O", 0.2132, 0.4551, 0.8576], ["O", 0.4244, 0.5012, 0.483], ["O", 0.1059, 0.9732, 0.7323], ["Ta", 0.1898, 0.865, 0.6062], ["Si", 0.5452, 0.9174, 0.8033], ["O", 0.6967, 0.5855, 0.5409], ["O", 0.7045, 0.678, 0.7004], ["O", 0.3577, 0.3914, 0.694], ["Ta", 0.524, 0.2561, 0.5777], ["O", 0.1431, 0.1269, 0.4571], ["O", 0.8781, 0.8067, 0.6606], ["O", 0.6531, 0.9248, 0.525], ["O", 0.6699, 0.9252, 0.7795], ["O", 0.4656, 0.8359, 0.7735], ["O", 0.2341, 0.008, 0.9472], ["O", 0.894, 0.8901, 0.9753], ["Ta", 0.0435, 0.4376, 0.8561], ["O", 0.3786, 0.3056, 0.5545], ["O", 0.6361, 0.3663, 0.598], ["Ta", 0.7354, 0.4953, 0.586], ["Si", 0.1305, 0.6149, 0.9348], ["O", 0.9491, 0.0727, 0.9039], ["Ta", 0.3978, 0.187, 0.7968], ["O", 0.6606, 0.5739, 0.9818], ["O", 0.492, 0.0481, 0.8098], ["O", 0.29, 0.0931, 0.6497], ["Ta", 0.7207, 0.5427, 0.7355], ["O", 0.2984, 0.2966, 0.7684], ["Ta", 0.0488, 0.5357, 0.7088], ["O", 0.1436, 0.7147, 0.5953], ["O", 0.155, 0.1659, 0.8939], ["Ta", 0.8303, 0.9525, 0.9041], ["O", 0.5189, 0.7383, 0.5545], ["Ta", 0.2222, 0.7732, 0.855], ["O", 0.546, 0.2532, 0.9553], ["Ta", 0.6832, 0.763, 0.537], ["O", 0.4205, 0.4297, 0.9042], ["O", 0.4166, 0.3033, 0.8395], ["O", 0.4499, 0.2507, 0.6328], ["Ta", 0.242, 0.0323, 0.7012], ["O", 0.3482, 0.8488, 0.4564], ["O", 0.188, 0.4946, 0.7394], ["O", 0.1942, 0.2124, 0.7018], ["Ta", 0.4967, 0.2845, 0.9006], ["O", 0.9819, 0.3042, 0.882], ["O", 0.9068, 0.5262, 0.8391], ["O", 0.401, 0.1413, 0.8955], ["O", 0.3729, 0.848, 0.9811], ["O", 0.5559, 0.0948, 0.5736], ["Si", 0.3421, 0.8114, 0.7512], ["O", 0.2427, 0.8473, 0.7875], ["Ta", 0.9109, 0.7041, 0.8473], ["Ta", 0.7129, 0.6514, 0.9312], ["O", 0.1202, 0.9132, 0.6583], ["O", 0.7199, 0.1184, 0.4737], ["O", 0.0984, 0.165, 0.777], ["Ta", 0.7297, 0.7214, 0.6444], ["O", 0.1327, 0.9681, 0.5658], ["O", 0.1577, 0.6503, 0.4571], ["Ta", 0.3171, 0.4026, 0.5118], ["O", 0.8551, 0.6752, 0.9544], ["O", 0.9732, 0.993, 0.4868], ["O", 0.1555, 0.3886, 0.5013], ["O", 0.0969, 0.5513, 0.6555], ["Ta", 0.8292, 0.9621, 0.7897], ["O", 0.9718, 0.5195, 0.4883], ["Ta", 0.5187, 0.857, 0.9053], ["O", 0.2297, 0.5237, 0.951], ["O", 0.2259, 0.376, 0.6214], ["O", 0.7844, 0.9886, 0.8505], ["O", 0.7526, 0.6597, 0.8669], ["O", 0.3497, 0.6153, 0.6258], ["O", 0.6046, 0.6051, 0.6175], ["O", 0.7626, 0.7828, 0.5858], ["O", 0.3905, 0.488, 0.7907], ["O", 0.9946, 0.9846, 0.8065], ["Ta", 0.6042, 0.0817, 0.5142], ["O", 0.548, 0.2392, 0.7697], ["Si", 0.024, 0.1911, 0.9105], ["O", 0.8873, 0.3024, 0.482], ["O", 0.9292, 0.8183, 0.8892], ["O", 0.0396, 0.5503, 0.9036], ["Ta", 0.3822, 0.5145, 0.7349], ["O", 0.8818, 0.0376, 0.568], ["O", 0.6335, 0.3209, 0.8747], ["O", 0.5303, 0.7162, 0.9437], ["Ta", 0.008, 0.0614, 0.5393], ["O", 0.0295, 0.2303, 0.9581], ["O", 0.8621, 0.7893, 0.8034], ["Ta", 0.9886, 0.3846, 0.5239], ["O", 0.8161, 0.5775, 0.6292], ["O", 0.0652, 0.4805, 0.5698], ["O", 0.0762, 0.6727, 0.9757], ["Ta", 0.2698, 0.0448, 0.8915], ["Ta", 0.1891, 0.5392, 0.6], ["O", 0.5511, 0.5281, 0.8482], ["O", 0.7306, 0.4935, 0.9093], ["O", 0.4729, 0.042, 0.4834], ["Ta", 0.3763, 0.4907, 0.8495], ["Ta", 0.7053, 0.4831, 0.8506], ["O", 0.0215, 0.3681, 0.7137], ["O", 0.5907, 0.2539, 0.5224], ["O", 0.8835, 0.9176, 0.7351], ["O", 0.1615, 0.937, 0.8547], ["O", 0.578, 0.8053, 0.6443], ["O", 0.0624, 0.3834, 0.8009], ["O", 0.7132, 0.5654, 0.7907], ["O", 0.7315, 0.3704, 0.727], ["O", 0.2865, 0.526, 0.553], ["Ta", 0.472, 0.7165, 0.61], ["O", 0.5636, 0.8575, 0.8481], ["O", 0.5426, 0.524, 0.7261], ["O", 0.752, 0.0421, 0.9474], ["Ta", 0.9936, 0.8531, 0.6987], ["Ta", 0.7097, 0.2626, 0.7697], ["O", 0.8012, 0.1259, 0.7714], ["O", 0.053, 0.7166, 0.7191], ["O", 0.8569, 0.3889, 0.9849]]}, "definitions": "The barrier for holes is the channel's valence edge less the insulator's, and that for electrons is the insulator's conduction edge less the channel's. By our own rule, the glass's valence edge passes over one filled level for every 20 anions, which in oxides usually puts it 0.2 to 0.7 eV under the highest, and with nitrogen can put it further. Its conduction edge passes over up to as many empty levels that are spread over fewer than ten atoms.", "run_times": ["r²SCAN and HSE06 on the channel's crystal in our DFT code (8 atoms): 44 s on 16 vCPUs (Intel Xeon).", "melt, quench and vibrations of the glass with PET-MAD, 6 runs (100 atoms): 1,555 to 1,980 s each on 4 vCPUs (AMD EPYC).", "r²SCAN relaxation of the glass in our DFT code, 6 runs (100 atoms): 198 to 371 s each on 16 vCPUs (AMD EPYC, Intel Xeon).", "levels of the glass in our DFT code, once with HSE06 and twice with dielectric-dependent PBE0, 6 runs (100 atoms): 230 to 503 s each on 16 vCPUs (AMD EPYC, Intel Xeon).", "melt and quench of the insulator on the channel with PET-MAD, 10 runs (228 atoms): 847 to 4,644 s each on 16 vCPUs (AMD EPYC, Intel Xeon).", "r²SCAN relaxation of the stack in our DFT code, 10 runs (228 atoms): 261 to 422 s each on 16 vCPUs (AMD EPYC, Intel Xeon)."]}